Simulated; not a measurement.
{"formula": "Ag3Au8Al2", "space_group": "P2/m", "property": "Mössbauer parameters", "of": {"nucleus": "197Au"}, "method": {"name": "r²SCAN", "program": "dft", "known_error": "Those of linear gold(I) were 11 to 38% too small, and those of square-planar gold(III) up to 1.9 mm/s off, most of all where the measured one is near zero."}, "notes": ["Spin–orbit coupling is left out, which can move the gradients at and beside Au. In our tests it moved some heavy elements' by next to nothing, and Bi's in Bi₂Se₃ by over half.", "The line was fitted to shifts from −1.47 to +2.45 mm/s, so one outside that range may be further off."], "caution": "Some of these results are doubtful; see the notes after them.", "structure": {"cell": {"a": 7.524, "b": 4.239, "c": 8.397, "beta": 116.45}, "sites": [["Ag", "1a", 0, 0, 0], ["Ag", "2n", 0.2943, 0.5, 0.9995], ["Au", "2m", 0.1355, 0, 0.7382], ["Au", "2m", 0.3978, 0, 0.2599], ["Au", "2n", 0.137, 0.5, 0.2729], ["Au", "2n", 0.3369, 0.5, 0.6739], ["Al", "2m", 0.2388, 0, 0.4755]], "relaxed_in": "r²SCAN", "starting_structure": "a calculated one from the Alexandria database"}, "values": {"sites": {"Au1": {"isomer_shift_mm_per_s": null, "quadrupole_splitting_mm_per_s": 1.84, "Vzz_1e21_V_per_m2": 17.3, "asymmetry": 0.09, "Vzz_axis": "at 26° to its shortest bond (to Al)"}, "Au2": {"isomer_shift_mm_per_s": null, "quadrupole_splitting_mm_per_s": 1.85, "Vzz_1e21_V_per_m2": 17.4, "asymmetry": 0.12, "Vzz_axis": "along c"}, "Au3": {"isomer_shift_mm_per_s": null, "quadrupole_splitting_mm_per_s": 0.45, "Vzz_1e21_V_per_m2": 3.95, "asymmetry": 0.64, "Vzz_axis": "at 54° to its shortest bond (to Al)"}, "Au4": {"isomer_shift_mm_per_s": null, "quadrupole_splitting_mm_per_s": -0.85, "Vzz_1e21_V_per_m2": -7.96, "asymmetry": 0.09, "Vzz_axis": "along b"}}}, "ground_state": {"method": "r²SCAN", "program": "dft", "energy_above_hull_meV_per_atom": 43, "magnetic_order": "none"}, "notes_on_the_results": {"notes": ["The parameters are for atoms at rest. Velocities are for the γ ray of 77.3 keV. The splitting has the sign of eQVzz, for the ground level's tabulated quadrupole moment Q of +547 mb (Stone, IAEA, INDC(NDS)-0833, 2021). A site's number counts its element's sites in the structure's order.", "At Au1 the isomer shift comes out as +2.61 mm/s.", "At Au2 the isomer shift comes out as +2.63 mm/s.", "At Au3 the isomer shift comes out as +1.62 mm/s.", "At Au3, a coarser mesh of k-points changes the quadrupole splitting by 0.02 mm/s.", "At Au4 the isomer shift comes out as +2.36 mm/s.", "At Au4, a coarser mesh of k-points changes the quadrupole splitting by 0.05 mm/s.", "By Löwdin's projections in the DFT code, Au1's d orbitals hold 9.71 electrons, and dxy + dx²−y² − (dxz + dyz)/2 − dz² is 0.00, with z along the axis of Vzz; Au2's d orbitals hold 9.71 electrons, and dxy + dx²−y² − (dxz + dyz)/2 − dz² is 0.00, with z along the axis of Vzz; Au4's d orbitals hold 9.70 electrons, and dxy + dx²−y² − (dxz + dyz)/2 − dz² is +0.08, with z along the axis of Vzz. These counts move charge from anions to cations, so they compare only between sites with like neighbours, and to about 0.03 electron. A positive imbalance makes Vzz more positive, but uneven p orbitals, which aren't counted, often outweigh it.", "The isomer shift is against a source in Pt, from the density at the nucleus by a straight line that is fitted to the measured shifts of 12 sites. It misses those by nearly a fifth of their range, so the shift isn't given as a value.", "The remaining notes are on the crystal's structure and ground state.", "The crystal's structure is within 0.1 Å of space group Cmmm."]}, "run_times": {"this_property": ["r²SCAN single point with electric field gradients (13 atoms, 864 k-points): 77 s on 16 vCPUs (Intel Xeon).", "r²SCAN single point with electric field gradients on a coarser k-mesh as a check (13 atoms, 360 k-points): 37 s on 4 vCPUs (Intel Xeon).", "r²SCAN single point (13 atoms, 360 k-points): 14 s on 16 vCPUs (AMD EPYC).", "Together these used 27 vCPU-minutes."]}}